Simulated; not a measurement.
{"formula": "Ti5CuSb3", "space_group": "P6_3/mcm", "property": "surface energy and work function", "of": {"face": "(1 0 -1 1)", "termination": "half a plane of Ti2Cu, with Sb at 0.53 Å beneath it as cut"}, "method": {"name": "r²SCAN on a slab", "program": "dft", "known_error": "In our r²SCAN tests, work functions were 0.2 eV too low on average and up to 0.7 (37 faces of 16 crystals), and five elements' mean surface energies within 21% of measurement; compounds' are untested."}, "notes": ["The surface stress is rough: in our test on one face of a metal, it went from 0.8 to 1.9 N/m with the mesh and the thickness.", "The cut leaves half of one plane on each side, and a face that ends in a whole plane can have very different values.", "The cut breaks 22.0 Ti–Sb (2.77 to 2.90 Å), 19.2 Ti–Ti (2.74 to 3.50 Å), 6.9 Ti–Cu (2.57 Å) and 1.4 Cu–Cu (2.74 Å) bonds per nm², for the two new faces together.", "The slab is bare and stoichiometric. A learned potential (PET-OMat) chose its cut and starting positions, from which r²SCAN relaxed it. A reconstruction may have been missed, and no other thickness was tried.", "The values leave out spin–orbit coupling."], "values": {"surface_energy_J_per_m2": 1.6, "work_function_eV": 3.79, "tensile_surface_stress_averaged_over_directions_N_per_m": 2.0, "outer_atoms_move_out_from_slab_middle_A": {"Ti": -0.39, "Cu": -0.04}}, "structure": {"cell": {"a": 8.145, "c": 5.476}, "sites": [["Ti", "4d", "1/3", "2/3", 0], ["Ti", "6g", 0.2671, 0, 0.25], ["Cu", "2b", 0, 0, 0], ["Sb", "6g", 0.617, 0, 0.25]], "relaxed_in": "r²SCAN", "starting_structure": "a calculated one from the Materials Project", "slab": {"atoms": 108, "thickness_A": 13.0, "surface_cell": {"a": 9.82, "b": 15.13, "gamma": 78.4}}}, "ground_state": {"method": "r²SCAN", "program": "dft", "energy_above_hull_meV_per_atom": 0, "magnetic_order": "none"}, "notes_on_the_results": {"notes": ["Another cut of this face gives 1.56 J/m²."]}, "run_times": {"this_property": ["The learned potential PET-OMat, first guess at the structure, which DFT may not use (18 atoms): 7 s on 4 vCPUs (AMD EPYC).", "The learned potential PET-OMat, screening and relaxations of candidate slabs, 3 runs (at most 112 atoms): from 54 s (1 face) to 2.6 min (11 faces) on 16 vCPUs, summing to 5.4 min.", "r²SCAN relaxation in a fixed cell (36 atoms, 35 k-points, cell with vacuum, 4 steps): 83 s on 4 vCPUs (AMD EPYC 9R45).", "r²SCAN single point, 2 runs (36 atoms): 4 s (70 k-points, cell with vacuum) and 5 s (336 k-points) on one H100 GPU.", "r²SCAN single point (18 atoms, 700 k-points): 10 min on 4 vCPUs (AMD EPYC 7R43).", "r²SCAN relaxation in a fixed cell, 3 runs (cell with vacuum): from 45 s (36 atoms, 25 k-points, 5 steps) to 15 min (108 atoms, 12 k-points, 10 steps) on 16 vCPUs (Intel Xeon), summing to 23 min.", "r²SCAN relaxation in a fixed cell (108 atoms, 12 k-points, cell with vacuum, 7 steps): 13 s on one H100 GPU.", "r²SCAN single point, 6 runs: from 31 s (18 atoms, 588 k-points) to 4.8 min (72 atoms, 28 k-points, cell with vacuum) on 16 vCPUs, summing to 17 min.", "Together these used 13 vCPU-hours and 23 s of an H100.", "These runs were for 5 cuts of its faces together."]}}